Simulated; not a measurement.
{"formula": "Sc2Rh3Al", "space_group": "Cmmm", "property": "relaxed structure and formation energy", "method": {"name": "r²SCAN", "program": "dft", "known_error": "On alloys and other crystals with few anions or none in our tests, it missed measured formation enthalpies by 0.05 eV per atom and volumes by 1.5% on average. Its competing phases and elements may have used any of our builds. Put on one zero, their energies agreed within 0.13 meV per atom in nine of ten, but about one magnetic run in fifty ended in another state."}, "notes": ["A learned potential took the relaxation's first steps, and DFT finished it. No distortion of lower symmetry was looked for, except any that an order of spins or orbitals brings, so the crystal may be unstable against one.", "The hull is built from a list of measured and predicted phases of these elements, in the same method. Most of those were relaxed by a learned potential and then loosely by DFT, which in a few left the potential's cell as it was.", "In our tests the cohesive energies of 22 transition metals missed by 0.4 eV per atom on average, and a compound carries its elements' errors in proportion.", "The states at the Fermi level are averaged over about 0.1 eV.", "A label such as Rh1 counts that element's sites, in the structure's order.", "The formation energy is relative to hcp Sc (ferromagnetic in r²SCAN, unlike the real metal; the moments lower that metal by about 40 meV per Sc atom), fcc Rh and fcc Al.", "Our list of phases has no other structure of this formula, so none was compared."], "values": {"formation_energy_eV_per_atom": -1.1, "energy_above_hull_meV_per_atom": 32, "cohesive_energy_eV_per_atom": 5.76, "band_gap_eV": 0.0, "states_at_fermi_level_per_eV_per_atom": 0.16, "unenhanced_sommerfeld_coefficient_mJ_per_K2_per_mol_of_atoms": 0.38, "density_g_per_cm3": 7.66, "volume_Å3_per_atom": 15.37, "magnetic_order": "none", "dimensions_of_bonding": 3, "is_polar": false, "nearest_neighbours_Å": {"Rh–Al": 2.65, "Sc–Rh": 2.67}, "neighbours": {"Sc": "8 Rh (2 at 2.67, 4 at 2.71 and 2 at 2.82 Å), 2 Al at 3.08 Å and 4 Sc at 3.18 Å", "Rh1": "4 Sc at 2.67 Å, 4 Al at 2.71 Å and 4 Rh at 3.06 Å", "Rh2": "2 Al at 2.65 Å, 6 Sc (4 at 2.71 and 2 at 2.82 Å) and 6 Rh (2 at 3.06, 2 at 3.18 and 2 at 3.22 Å)", "Al": "8 Rh (4 at 2.65 and 4 at 2.71 Å) and 4 Sc at 3.08 Å"}, "shortest_distances_of_other_pairs_Å": {"Al–Al": 3.18}, "lowest_mixture_of_other_formulas": [{"formula": "ScRh2Al", "space_group": "Fm-3m", "share_of_atoms": 0.667, "formation_energy_eV_per_atom": -1.161, "structure_is_from": "the Materials Project"}, {"formula": "ScRh", "space_group": "Pm-3m", "share_of_atoms": 0.333, "formation_energy_eV_per_atom": -1.075, "structure_is_from": "the Materials Project"}], "energy_above_that_mixture_meV_per_atom": 32}, "structure": {"cell": {"a": 4.398, "b": 13.21, "c": 3.176}, "sites": [["Sc", "4i", 0, 0.3372, 0], ["Rh", "2c", 0.5, 0, 0.5], ["Rh", "4j", 0, 0.1609, 0.5], ["Al", "2a", 0, 0, 0]], "relaxed_in": "r²SCAN", "before_relaxation": {"source": "a calculated one from the Alexandria database", "space_group": "Cmmm", "cell": {"a": 4.435, "b": 13.248, "c": 3.205}, "sites": [["Sc", "4i", 0, 0.3369, 0], ["Rh", "2c", 0.5, 0, 0.5], ["Rh", "4j", 0, 0.1607, 0.5], ["Al", "2a", 0, 0, 0]]}}, "notes_on_the_results": {"notes": ["No lower state came from starting with parallel spins.", "It has no gap, as the valence and conduction bands overlap, by at least 0.47 eV."]}, "run_times": {"relaxation_and_ground_state": ["The learned potential PET-MAD, first guess at the structure, which DFT may not use (6 atoms): 12 s on 4 vCPUs (AMD EPYC).", "r²SCAN single point, 6 runs (6 atoms): from 7 s (384 k-points) to 13 s (972 k-points) on 4 vCPUs (AMD EPYC), summing to 58 s.", "r²SCAN relaxation (6 atoms, 243 k-points, 5 steps): 12 s on 4 vCPUs (AMD EPYC).", "r²SCAN relaxation (6 atoms, 972 k-points, 4 steps): 12 s on 16 vCPUs (AMD EPYC).", "r²SCAN single point with band energies, 2 runs (6 atoms, 480 k-points): 9 s (bands at 382 k-points) and 18 s (bands at 1,261 k-points) on 16 vCPUs (AMD EPYC).", "r²SCAN single point with band energies, 2 runs (6 atoms, 480 k-points): 9 s (bands at 43 k-points) and 11 s (bands at 50 k-points) on 4 vCPUs (AMD EPYC).", "Together these used 17 vCPU-minutes."]}}